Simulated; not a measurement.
{"formula": "MnIr2Al3", "space_group": "P4/mmm", "property": "magnetic ground state among collinear orders", "method": {"name": "r²SCAN", "program": "dft", "known_error": "On metals of V to Ni other than oxides and halides in our tests, it told rightly whether a magnet has a net moment or is an antiferromagnet in 82 of 96, made strong magnets' net moments 14% too large on average, and gave moments to 13 of 22 that have no magnetic order. Its competing phases and elements may have used any of our builds. Put on one zero, their energies agreed within 0.13 meV per atom in nine of ten, but about one magnetic run in fifty ended in another state."}, "notes": ["The moments are spins alone, and a site's is that within a sphere whose radius is about 0.4 of its atom's shortest bond.", "A label such as Al2 counts that element's sites, in the structure's order.", "The values with spin–orbit coupling rest on a further run, with no atom moved and the spins started along c. All the others leave it out.", "Plain r²SCAN's moments in the antiferromagnetic metals that we tested were about right where the measured ones are large, but 1 to 2 μB too high where those are about 2 μB or less. Plain r²SCAN also gives moments, small or large, to many metals that have no magnetic order."], "caution": "Some of these results are doubtful; see the notes after them.", "structure": {"cell": {"a": 2.926, "c": 9.506}, "sites": [["Mn", "1a", 0, 0, 0], ["Ir", "2g", 0, 0, 0.3373], ["Al", "1d", 0.5, 0.5, 0.5], ["Al", "2h", 0.5, 0.5, 0.1735]], "relaxed_in": "r²SCAN", "starting_structure": "a calculated one from the Alexandria database"}, "values": {"magnetic_order": "antiferromagnetic", "kind_of_order_is_decided_in_this_method": false, "net_moment_μB_per_formula_unit": 0.0, "site_moments_μB": {"Mn": [3.03, -3.03], "Ir": [0.03, -0.03], "Al2": [0.06, -0.06]}, "with_spin_orbit": {"sizes_of_spin_moments_μB": {"Mn": 3.04}}, "without_it_on_the_same_k_points": {"sizes_of_spin_moments_μB": {"Mn": 3.04}}, "list_of_orders": [{"order": "the ground state's order (spins opposed in none of the Mn–Mn pairs at 2.92 Å and all at 9.51 Å)", "energy_meV_per_magnetic_atom": -2.3}, {"order": "parallel spins", "energy_meV_per_magnetic_atom": 0}, {"order": "spins opposed in none of the Mn–Mn pairs at 2.92 Å and half at 9.51 Å", "energy_meV_per_magnetic_atom": 3.0}, {"order": "spins opposed in 1/4 of the Mn–Mn pairs at 2.92 Å and none at 9.51 Å", "energy_meV_per_magnetic_atom": 56}, {"order": "spins opposed in all of the Mn–Mn pairs at 2.92 Å and none at 9.51 Å", "energy_meV_per_magnetic_atom": 194}]}, "ground_state": {"method": "r²SCAN", "program": "dft", "energy_above_hull_meV_per_atom": 64}, "notes_on_the_results": {"notes": ["By their coarse meshes of k-points, the list's energies can be several meV off.", "The magnetic order is undecided, since the lowest states are too close to rank with confidence. One of them has a net moment of 2.8 μB per formula unit, and the values are for another. Spins are parallel out to 9.25 Å, and opposed in all of the Mn–Mn pairs at 9.51 Å and in all at 9.95 Å. The spins form alternating (001) layers, 9.5 Å apart.", "This is the lowest state found from ten collinear starts. The list's distances and energies, per Mn, are from rougher runs with fewer k-points, on the structure relaxed from parallel spins. With the two compared states relaxed and with the full k-points, this state lies 3.8 meV per Mn below parallel spins. The list leaves out further states, from +71 up."]}}